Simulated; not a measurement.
{"series": "Wet etching of Si(OH)₂–NH in the ring Si(OH)₂NH(SiH₂NH), with 3 further water molecules", "what_changes": "the etchant", "about": "These values are gathered from the members' own records, and the series may have further members that aren't given here. A pair of members is compared in the methods that have both. The methods disagree on it if two put it in opposite orders, each by more than any stated margin, and it's otherwise too close to tell if one is within that margin. Signs are counted likewise. A percentage is null where the mean size is within the margin. Agreement between methods doesn't show that they're right.", "quantities": [{"quantity": "the free-energy barrier at 25 °C, in kJ/mol, as the largest rise from the separate reactants, their complex or an intermediate", "methods_and_checks": ["Each cluster is a free molecule, whose name gives the bond that breaks after a dash, or as atoms 1 and 2 of its SMILES, and one step's rate isn't a film's etch rate. The functionals' values are def2-TZVPD single points by PySCF 2.15.1, in SMD water unless another continuum is named, on B3LYP-D4's structures, which a learned potential proposed, and with B3LYP-D4's vibrations. Any CCSD(T) is Psi4 1.11's DLPNO, with MP2's correction to the basis limit and ωB97M-V's solvation. The separate reactants are the cluster alone, and the etchant with its waters, each at 1 mol/L but for water, which is pure. Every method's barrier is along the path whose top is the lowest found by ωB97M-V, though it may start from a minimum beside that path, and every method's highest free energy is on that same path, which needn't be the lowest by the other methods. These calculations missed their check against measurements. ωB97M-V's barriers are 13 kJ/mol (17%) off on average for molecules in water, and order 49 of 53 clearly different pairs rightly, but its differences are about as far off as the measured ones are large. Against films' etch rates it's 27 kJ/mol (30%) off for Si, Ge and their compounds, and 44 (54%) too low for metals' oxides. It orders only 24 of 35 clear pairs of films rightly, and wrongly makes nitride faster than silica in dilute HF, and Ge slower than Si in H₂O₂.", {"for": ["OH⁻", "H₃O⁺ (hydrolysis)"], "about": "Water's own path also runs in such a bath, so a barrier above water's doesn't mean that this etchant slows the step."}, {"for": ["HF with H₃O⁺"], "about": "The etchant's parts start together, and the cost of bringing them together from a dilute bath is left out."}], "members": [{"member": "water", "note": "Associative.", "ωB97M-V": 42.9, "PBE0-D3(BJ)": 43.3, "r²SCAN-D4": 34.0, "LC-ωPBE-D3(BJ)": 46.4, "CCSD(T)": 50.4, "ωB97M-V in C-PCM": 46.3}, {"member": "OH⁻", "note": "Associative.", "ωB97M-V": 41.9, "PBE0-D3(BJ)": 46.8, "r²SCAN-D4": 41.2, "LC-ωPBE-D3(BJ)": 47.3, "CCSD(T)": 47.7, "ωB97M-V in C-PCM": 41.2}, {"member": "H₃O⁺ (hydrolysis)", "note": "Associative. Its record lists a doubt.", "ωB97M-V": 5.6, "PBE0-D3(BJ)": 13.7, "r²SCAN-D4": 11.2, "LC-ωPBE-D3(BJ)": 8.9, "CCSD(T)": 6.2, "ωB97M-V in C-PCM": 8.8}, {"member": "HF", "note": "Direct.", "ωB97M-V": 20.8, "r²SCAN-D4": 18.7, "LC-ωPBE-D3(BJ)": 24.9, "CCSD(T)": 28.6, "ωB97M-V in C-PCM": 26.3}, {"member": "F⁻", "note": "Associative.", "ωB97M-V": 34.0, "PBE0-D3(BJ)": 37.8, "r²SCAN-D4": 29.9, "LC-ωPBE-D3(BJ)": 41.1, "CCSD(T)": 38.8, "ωB97M-V in C-PCM": 36.3}, {"member": "HF₂⁻", "note": "Associative.", "ωB97M-V": 49.0, "PBE0-D3(BJ)": 50.4, "r²SCAN-D4": 38.2, "LC-ωPBE-D3(BJ)": 53.9, "CCSD(T)": 59.9, "ωB97M-V in C-PCM": 54.5}, {"member": "HF with H₃O⁺", "note": "Associative. Its zero leaves out the coming together of HF and H₃O⁺ from a dilute bath, whose free energy is +21 kJ/mol by ωB97M-V at 1 mol/L, from three waters round each.", "ωB97M-V": 9.1, "PBE0-D3(BJ)": 12.3, "r²SCAN-D4": 9.3, "LC-ωPBE-D3(BJ)": 15.3, "ωB97M-V in C-PCM": 3.2}, {"member": "H₃PO₄", "note": "Associative. Its record lists a doubt.", "ωB97M-V": 11.2, "PBE0-D3(BJ)": 8.7, "r²SCAN-D4": 6.5, "LC-ωPBE-D3(BJ)": 8.8, "ωB97M-V in C-PCM": 9.5}]}, {"quantity": "the path's highest free energy above the separate reactants at 25 °C, in kJ/mol", "methods_and_checks": ["Each cluster is a free molecule, whose name gives the bond that breaks after a dash, or as atoms 1 and 2 of its SMILES, and one step's rate isn't a film's etch rate. The functionals' values are def2-TZVPD single points by PySCF 2.15.1, in SMD water unless another continuum is named, on B3LYP-D4's structures, which a learned potential proposed, and with B3LYP-D4's vibrations. Any CCSD(T) is Psi4 1.11's DLPNO, with MP2's correction to the basis limit and ωB97M-V's solvation. The separate reactants are the cluster alone, and the etchant with its waters, each at 1 mol/L but for water, which is pure. Every method's barrier is along the path whose top is the lowest found by ωB97M-V, though it may start from a minimum beside that path, and every method's highest free energy is on that same path, which needn't be the lowest by the other methods. These calculations missed their check against measurements. ωB97M-V's barriers are 13 kJ/mol (17%) off on average for molecules in water, and order 49 of 53 clearly different pairs rightly, but its differences are about as far off as the measured ones are large. Against films' etch rates it's 27 kJ/mol (30%) off for Si, Ge and their compounds, and 44 (54%) too low for metals' oxides. It orders only 24 of 35 clear pairs of films rightly, and wrongly makes nitride faster than silica in dilute HF, and Ge slower than Si in H₂O₂.", {"for": ["OH⁻", "H₃O⁺ (hydrolysis)"], "about": "Water's own path also runs in such a bath, so a barrier above water's doesn't mean that this etchant slows the step."}, {"for": ["HF with H₃O⁺"], "about": "The etchant's parts start together, and the cost of bringing them together from a dilute bath is left out."}], "members": [{"member": "water", "ωB97M-V": 42.9, "PBE0-D3(BJ)": 43.3, "r²SCAN-D4": 34.0, "LC-ωPBE-D3(BJ)": 46.4, "CCSD(T)": 50.4, "ωB97M-V in C-PCM": 46.3}, {"member": "OH⁻", "ωB97M-V": 41.2, "PBE0-D3(BJ)": 42.4, "r²SCAN-D4": 34.4, "LC-ωPBE-D3(BJ)": 47.3, "CCSD(T)": 45.4, "ωB97M-V in C-PCM": 38.8}, {"member": "H₃O⁺ (hydrolysis)", "ωB97M-V": 5.6, "PBE0-D3(BJ)": 9.0, "r²SCAN-D4": 8.0, "LC-ωPBE-D3(BJ)": 8.9, "CCSD(T)": 6.2, "ωB97M-V in C-PCM": -0.3}, {"member": "HF", "ωB97M-V": 20.8, "r²SCAN-D4": 18.3, "LC-ωPBE-D3(BJ)": 24.9, "CCSD(T)": 28.6, "ωB97M-V in C-PCM": 26.3}, {"member": "F⁻", "ωB97M-V": 34.0, "PBE0-D3(BJ)": 37.8, "r²SCAN-D4": 29.9, "LC-ωPBE-D3(BJ)": 41.1, "CCSD(T)": 38.8, "ωB97M-V in C-PCM": 36.3}, {"member": "HF₂⁻", "ωB97M-V": 49.0, "PBE0-D3(BJ)": 50.4, "r²SCAN-D4": 38.2, "LC-ωPBE-D3(BJ)": 53.9, "CCSD(T)": 59.9, "ωB97M-V in C-PCM": 54.5}, {"member": "HF with H₃O⁺", "ωB97M-V": -11.6, "PBE0-D3(BJ)": -4.5, "r²SCAN-D4": -9.4, "LC-ωPBE-D3(BJ)": -3.3, "ωB97M-V in C-PCM": -18.6}, {"member": "H₃PO₄", "ωB97M-V": 11.2, "PBE0-D3(BJ)": 3.7, "r²SCAN-D4": 0.3, "LC-ωPBE-D3(BJ)": 8.8, "ωB97M-V in C-PCM": 9.5}]}, {"quantity": "the free energy of the whole reaction with the neutral reagent, between separate molecules with no explicit water at 25 °C, in kJ/mol", "methods_and_checks": ["Each cluster is a free molecule, whose name gives the bond that breaks after a dash, or as atoms 1 and 2 of its SMILES, and one step's rate isn't a film's etch rate. The functionals' values are def2-TZVPD single points by PySCF 2.15.1, in SMD water unless another continuum is named, on B3LYP-D4's structures, which a learned potential proposed, and with B3LYP-D4's vibrations. Any CCSD(T) is Psi4 1.11's DLPNO, with MP2's correction to the basis limit and ωB97M-V's solvation. The separate reactants are the cluster alone, and the etchant with its waters, each at 1 mol/L but for water, which is pure.", "Against eight measured equilibria, ωB97M-V's net reactions are 28 kJ/mol (109%) too favourable for the four in which HF replaces a borate's OH, and 6 (47%) off on average for the rest.", {"for": ["HF"], "about": "Against the NBS tables (Wagman et al., J. Phys. Chem. Ref. Data 11, Suppl. 2, 1982), ωB97M-V in SMD hydrates a lone HF 14 kJ/mol (43%) too weakly, and a water 4 kJ/mol (16%) too strongly, which by itself makes the side with HF too high."}], "members": [{"member": "water", "ωB97M-V": -90.6, "PBE0-D3(BJ)": -90.3, "r²SCAN-D4": -98.2, "LC-ωPBE-D3(BJ)": -87.8, "CCSD(T)": -89.7, "ωB97M-V in C-PCM": -92.8}, {"member": "HF", "ωB97M-V": -127.4, "PBE0-D3(BJ)": -125.9, "r²SCAN-D4": -137.2, "LC-ωPBE-D3(BJ)": -123.4, "CCSD(T)": -127.2, "ωB97M-V in C-PCM": -127.4}, {"member": "H₃PO₄", "note": "The form of N[SiH2]N[Si](O)(O)OP(=O)(O)O that is used has NH₃(Si) and O(P) in place of the named form's NH₂(Si) and OH(P), since none was found that is clearly lower by ωB97M-V.", "ωB97M-V": -121.4, "PBE0-D3(BJ)": -123.4, "r²SCAN-D4": -129.1, "LC-ωPBE-D3(BJ)": -126.0, "CCSD(T)": -119.8, "ωB97M-V in C-PCM": -112.8}], "agreement": {"margin": 4.0, "all methods": {"on_each_member's_sign": {"agree": 3, "disagree": 0}, "on_each_pair's_order": {"agree": 2, "disagree": 0, "too_close_to_tell": 1}}, "PBE0-D3(BJ) against ωB97M-V": {"on_each_member's_sign": {"agree": 3, "disagree": 0}, "on_each_pair's_order": {"agree": 2, "disagree": 0, "too_close_to_tell": 1}, "mean_difference": -0.0667, "mean_absolute_difference_as_percent_of_the_mean_size": 1.1, "mean_absolute_difference_in_changes_between_members_as_percent_of_their_mean_size": 9.5}, "r²SCAN-D4 against ωB97M-V": {"on_each_member's_sign": {"agree": 3, "disagree": 0}, "on_each_pair's_order": {"agree": 3, "disagree": 0}, "mean_difference": -8.37, "mean_absolute_difference_as_percent_of_the_mean_size": 7.4, "mean_absolute_difference_in_changes_between_members_as_percent_of_their_mean_size": 6.0}, "LC-ωPBE-D3(BJ) against ωB97M-V": {"on_each_member's_sign": {"agree": 3, "disagree": 0}, "on_each_pair's_order": {"agree": 2, "disagree": 0, "too_close_to_tell": 1}, "mean_difference": 0.733, "mean_absolute_difference_as_percent_of_the_mean_size": 3.4, "mean_absolute_difference_in_changes_between_members_as_percent_of_their_mean_size": 23.4}, "CCSD(T) against ωB97M-V": {"on_each_member's_sign": {"agree": 3, "disagree": 0}, "on_each_pair's_order": {"agree": 3, "disagree": 0}, "mean_difference": 0.9, "mean_absolute_difference_as_percent_of_the_mean_size": 0.8, "mean_absolute_difference_in_changes_between_members_as_percent_of_their_mean_size": 3.8}, "ωB97M-V in C-PCM against ωB97M-V": {"on_each_member's_sign": {"agree": 3, "disagree": 0}, "on_each_pair's_order": {"agree": 3, "disagree": 0}, "mean_difference": 2.13, "mean_absolute_difference_as_percent_of_the_mean_size": 3.2, "mean_absolute_difference_in_changes_between_members_as_percent_of_their_mean_size": 29.3}}}]}